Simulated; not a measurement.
{"film": "amorphous GeSe₂", "guest": "In", "method": "Plane-wave PAW DFT in our DFT code, at Γ, in fixed periodic cells with one added atom of the guest. Many starts were proposed by a learned potential, and r²SCAN found every structure here, with a cutoff of 330 eV, coarse grids and a held total spin. Energies are single points at those structures, with a free spin and the program's search for lower electronic states, in r²SCAN, r²SCAN+rVV10 and PBEsol at 570 eV, and in HSE06 and DD-PBE0 at 510 eV. (The cutoffs are smooth, and the program's warnings quote their upper ends, 10% higher.) Another method may prefer another site, spin or path than r²SCAN's. DD-PBE0 is PBE0 with 1/ε∞ of exact exchange, here 0.18. A full shell with a wide gap was tested for a magnetic state only in r²SCAN. There is no spin–orbit coupling, and no thermal or zero-point term. A cell's highest filled and lowest empty Kohn–Sham levels are given where they lie at the guest, shifted for its images, which can put them outside the gap.", "cells": "The film is modelled by 6 periodic cells, with no surface, which were chosen from 10 for a low energy and a wide gap. First a learned NEP potential quenched them from the melt at a median rate of about 0.5 K/ps under 0.3 GPa, and the learned PET-MAD-S 1.6 annealed those. r²SCAN, in an earlier build of our DFT code, then aged each by keeping whichever of over 100 local disturbances lowered it, and r²SCAN+rVV10 relaxed it to zero stress. This record uses 3 of them. ", "check_against_measurements": "We found no measured energy of solution or charge level to check these against. In As₂Se₃, cells with Cu, Ag or Au are stablest at −1 at mid-gap, while tracers of all three drift as about +1 in the real glass. In HSE06, +1 lies under 0.1 eV higher (4% of the gap or less). The guest's Bader charge is nearly the same at both, so the glass holds the two further electrons. Ten ions' bonds in silica, two silicate glasses and As₂Se₃ were a mean of 3.7% from those in X-ray absorption, and mostly too long, which missed our mark of 3%. The measured ions have compensating charges nearby, which these lack, and six are in a glass of another composition.", "known_errors": "Cells scatter by a median 0.14 eV, and in 10 trials another seed's first search moved the stablest energy by a mean of 0.15 eV (each about 6% of a typical one), and at worst by 0.65 eV. In cells four times as large, 9 energies at charge +1 moved by a mean of 0.02 eV (about 1%), 16 at +2 by 0.10 eV (2%), and 10 at higher charges by 0.25 eV (5%), and at worst by 0.53 eV. About a tenth of charged sites have a potential that is centred away from the guest, and can be further off. VASP's r²SCAN, at the same structures, differed from 21 energies of solution by a mean of 0.04 eV (1.5%). A search twice as hard found a site over 0.1 eV lower for 16 of 81 charges, and ended that much higher for 3. Real films have rarer and deeper sites, and other defects, than a few small cells do, and their density may differ.", "film_alone": {"atoms_in_a_cell": {"Ge": 34, "Se": 68}, "density_g_per_cm3": 4.15, "r²SCAN_permittivity_at_Γ_as_a_median_of_three_cells": {"static": 7.86, "optical": 5.7}, "flaws_summed_over_these_cells": {"Ge with 2 bonds": 5, "Ge with 3 bonds": 3, "Se with 3 bonds": 4, "Se with 1 bonds": 1}}, "definitions": "An energy of solution is that of moving one atom from its own crystal (tetragonal In, relaxed in each semilocal method on a dense mesh), or from the vacuum, to the lowest site found in a cell. Any electrons go to or from the middle of that method's gap. A real contact sets another Fermi level, and each eV higher adds the charge × 1 eV, so a negative energy needn't mean that the metal dissolves. A charge is the whole cell's, and needn't be the guest's oxidation state. Its images are corrected by Kumagai and Oba's scheme. Charges from 0 to +3 were tried. A learned potential relaxed over 100 starts in a cell, in its voids and its bonds, and at each charge r²SCAN relaxed the lowest few and some others. The guest replaces no atom, so a slow reaction with the film could end lower. A charge has values only if r²SCAN leaves no loose electron, hole or spin in the film in at least half of the cells, though the film's own bonds may take up or give a pair of electrons. A level under 0 or over the gap lies in a band. Two of the film's atoms count as bonded up to 0.33 Å over their covalent radii's sum, unless both are Si, Ge, B or P and they share two or more N, O or C neighbours. A bond is listed as broken or made only if their distance also changes by over 0.5 Å, and a metal's contacts with metals, Si or Ge aren't listed.", "stablest_charge_at_mid-gap": {"r²SCAN": "+1", "r²SCAN+rVV10": "+1", "PBEsol": "+1", "HSE06": "+1", "DD-PBE0": "+1"}, "its_mean_energy_of_solution_eV": {"from_its_crystal": {"r²SCAN": -0.7, "r²SCAN+rVV10": -0.8, "PBEsol": -0.64}, "from_the_free_atom": {"r²SCAN": -3.09, "r²SCAN+rVV10": -3.44, "PBEsol": -3.36, "HSE06": -2.9, "DD-PBE0": -2.84}}, "references'_moments_μB": {"the_free_atom": 1.0}, "methods_agree_on": {"the_stablest_charge": true, "the_sign_from_its_crystal": true, "the_sign_from_the_free_atom": true}, "by_charge": {"+1": {"mean_from_its_crystal_eV": {"r²SCAN": -0.7, "r²SCAN+rVV10": -0.8, "PBEsol": -0.64}, "mean_from_the_free_atom_eV": {"r²SCAN": -3.09, "r²SCAN+rVV10": -3.44, "PBEsol": -3.36, "HSE06": -2.9, "DD-PBE0": -2.84}, "r²SCAN_lowest_sites": {"cell 1": {"from_its_crystal_eV": -0.39, "charge_correction_in_that_eV": 0.17, "film's_bonds_changed": {"broken": {"Se–Se": 1}}, "neighbours_Å": "Se 2.52, Se 2.54, Se 2.70, Se 2.79", "guest's_Bader_charge_e": 1.13, "cell's_moment_μB": 0, "atoms_within_3.6_Å_of_the_guest_xyz": "Se -2.12 -1.35 0.01; Se 0.53 1.41 -2.04; Se 0.42 1.76 2.00; Se 2.46 -1.14 0.66; Ge 2.11 0.20 2.68; Ge 0.92 -0.44 -3.43"}, "cell 2": {"from_its_crystal_eV": -0.29, "charge_correction_in_that_eV": 0.15, "film's_bonds_changed": {"broken": {"Ge–Se": 1}}, "neighbours_Å": "Se 2.54, Ge 2.64, Se 2.65, Se 2.75", "guest's_Bader_charge_e": 1.0, "cell's_moment_μB": 0, "atoms_within_3.6_Å_of_the_guest_xyz": "Se 1.93 -1.03 -1.28; Ge -1.89 -0.08 -1.85; Se -0.57 -0.74 2.49; Se -0.11 2.64 0.75; Se 3.14 0.14 1.57"}, "cell 3": {"from_its_crystal_eV": -1.41, "charge_correction_in_that_eV": 0.16, "film's_bonds_changed": {"broken": {"Se–Se": 1}}, "neighbours_Å": "Se 2.56, Se 2.58, Se 2.58, Se 2.86", "guest's_Bader_charge_e": 1.17, "cell's_moment_μB": 0, "atoms_within_3.6_Å_of_the_guest_xyz": "Se 2.03 1.46 -0.54; Se -1.90 -0.70 -1.60; Se -1.01 -0.05 2.37; Se 1.42 -2.37 -0.76; Se -1.53 2.91 -0.22; Ge -0.73 -2.69 -1.82; Ge -1.66 2.15 2.06; Ge 3.29 0.62 1.22"}}}, "+3": {"mean_from_its_crystal_eV": {"r²SCAN": 1.47, "r²SCAN+rVV10": 1.34, "PBEsol": 1.2}, "mean_from_the_free_atom_eV": {"r²SCAN": -0.93, "r²SCAN+rVV10": -1.3, "PBEsol": -1.53, "HSE06": -0.78, "DD-PBE0": -0.75}, "r²SCAN_lowest_sites": {"cell 1": {"from_its_crystal_eV": 1.29, "charge_correction_in_that_eV": 1.21, "film's_bonds_changed": {"broken": {"Ge–Se": 2}, "made": {"Ge–Se": 1}}, "neighbours_Å": "Se 2.58, Ge 2.70, Se 2.75, Se 2.78, Se 2.90", "guest's_Bader_charge_e": 1.08, "cell's_moment_μB": 0, "atoms_within_3.6_Å_of_the_guest_xyz": "Se 0.70 0.59 2.41; Ge 0.19 1.49 -2.25; Se -0.99 -2.35 -1.03; Se 2.35 -1.45 -0.30; Se -2.72 1.00 0.22"}, "cell 2": {"from_its_crystal_eV": 1.75, "charge_correction_in_that_eV": 1.33, "film's_bonds_changed": {"broken": {"Ge–Se": 1, "Se–Se": 1}, "made": {"Ge–Se": 1}}, "neighbours_Å": "Se 2.57, Se 2.68, Se 2.74, Se 2.76", "guest's_Bader_charge_e": 1.16, "cell's_moment_μB": 0, "atoms_within_3.6_Å_of_the_guest_xyz": "Se -2.37 -0.60 0.79; Se 0.91 -1.80 -1.77; Se 2.45 -0.20 1.21; Se -0.09 2.75 0.13; Ge 2.68 -2.14 -0.21; Se 2.19 1.84 -2.03"}, "cell 3": {"from_its_crystal_eV": 1.37, "charge_correction_in_that_eV": 1.47, "film's_bonds_changed": "none", "neighbours_Å": "Se 2.56, Se 2.61, Se 2.64, Se 2.65, Ge 3.10", "guest's_Bader_charge_e": 1.16, "cell's_moment_μB": 0, "atoms_within_3.6_Å_of_the_guest_xyz": "Se 1.09 1.94 -1.27; Se 0.51 -2.11 -1.46; Se -2.56 -0.05 0.66; Se 1.33 0.37 2.26; Ge 2.66 1.52 0.42; Se -3.16 -0.44 -1.62"}}}}, "charges_with_no_value": {"0": "In r²SCAN a hole lies in the film, or in a new bond between its anions, in most or all of the cells.", "+2": "In r²SCAN a hole lies in the film, or in a new bond between its anions, in most or all of the cells."}, "doubts": ["Some of these results are doubtful; see the notes after them."], "notes_on_the_results": {"doubts": ["At charge +1 in cell 1, the guest binds to or undoes a flaw of the cell's own (Ge with 2 bonds), which may hold some of the charge, and may be rarer in a real film.", "At charge +1 in cell 1, the film ends 0.15 eV lower in r²SCAN once the guest is taken out again, and that gain isn't counted.", "At charge +1 in cell 3, the guest binds to or undoes a flaw of the cell's own (Se with 1 bonds), which may hold some of the charge, and may be rarer in a real film.", "At charge +3 in cell 1, the guest binds to or undoes a flaw of the cell's own (Ge with 2 bonds, Se with 3 bonds), which may hold some of the charge, and may be rarer in a real film.", "At charge +3 in cell 1, the film ends 0.15 eV lower in r²SCAN once the guest is taken out again, and that gain isn't counted.", "At charge +3 in cell 2, in PBEsol, a hole lies in the film, or in a new bond between its anions.", "At charge +3 in cell 2, the guest binds to or undoes a flaw of the cell's own (Ge with 2 bonds), which may hold some of the charge, and may be rarer in a real film.", "At charge +3 in cell 3, the guest binds to or undoes a flaw of the cell's own (Se with 1 bonds), which may hold some of the charge, and may be rarer in a real film."]}, "run_times": ["the guest's starting places, by geometry alone, 3 runs: 10 to 17 s each on 4 vCPUs (AMD EPYC 9755).", "relaxations with a learned potential, and not DFT, 24 runs (103 atoms): 3 to 23 s each on one shared H100.", "relaxations at each charge, in r²SCAN at the searches' cutoff, in our DFT code, 3 runs (103 atoms): 74 to 98 s each on one H100.", "single points in r²SCAN, then r²SCAN+rVV10, then PBEsol, with the search for lower states, in our DFT code, 9 runs (102 to 103 atoms): 239 to 609 s each on 8 vCPUs (AMD EPYC, AMD EPYC 9755).", "single points in HSE06, then DD-PBE0, with the search for lower states, in our DFT code, 3 runs (102 atoms): 45 to 49 s each on one H200.", "single points in HSE06, then DD-PBE0, with the search for lower states, in our DFT code, 6 runs (103 atoms): 22 to 60 s each on one H100.", "relaxations of the film with the guest taken out, in r²SCAN at the searches' cutoff, in our DFT code, 3 runs (102 atoms): 509 to 611 s each on 4 vCPUs (AMD EPYC 9755).", "single points in r²SCAN, with the search for lower states, in our DFT code (102 atoms): 294 s on 8 vCPUs (AMD EPYC 9755).", "the free atom in r²SCAN, in our DFT code (1 atoms): 252 s on 8 vCPUs (AMD EPYC).", "the free atom in r²SCAN+rVV10, in our DFT code (1 atoms): 210 s on 8 vCPUs (AMD EPYC).", "the free atom in PBEsol, in our DFT code (1 atoms): 164 s on 8 vCPUs (AMD EPYC).", "the free atom in HSE06, in our DFT code (1 atoms): 143 s on 8 vCPUs (AMD EPYC).", "the free atom in DD-PBE0, in our DFT code (1 atoms): 345 s on 8 vCPUs (Intel Xeon).", "the guest's own crystal, relaxed in r²SCAN, in our DFT code (1 atoms): 46 s on 8 vCPUs (AMD EPYC).", "the guest's own crystal, relaxed in r²SCAN+rVV10, in our DFT code (1 atoms): 32 s on 8 vCPUs (AMD EPYC).", "the guest's own crystal, relaxed in PBEsol, in our DFT code (1 atoms): 26 s on 8 vCPUs (AMD EPYC)."]}